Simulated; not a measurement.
{"conductor": "NiSi (MnP type)", "space_group": "Pnma", "boundary": "(011) twin boundary", "disorientation_deg": 62, "guest": "C as an interstitial", "series": ["The resistance that guests add to the (011) twin boundary of NiSi (MnP type)", "The resistance that C adds to conductors' grain boundaries"], "method": "Landauer transmission at zero bias between two semi-infinite perfect crystals, from plane-wave PAW DFT in our DFT code, in r²SCAN, PBEsol and LAK (the meta-GGA of Lebeda, Aschebrock and Kümmel), all on one structure. The junction's potential comes from a slab of 141 atoms, with about 15 Å or more of each crystal, k-points that span 38 Å or more, a Gaussian smearing of 0.1 eV and no search for lower electronic states. Each crystal's potential comes from a bulk run of its own. The plane waves fade out smoothly around 480 eV in r²SCAN, 390 eV in PBEsol and 570 eV in LAK. The conductance per area, G, is averaged over the electrons' energies at 300 K, with the atoms at rest, and is summed over 860 inequivalent k-points in r²SCAN, which the program refined. With G₁ and G₂ the perfect crystals' ballistic conductances, the specific resistance is 1/G − (1/G₁ + 1/G₂)/2, a formula that takes the arriving electrons' directions to be randomised. 1 fΩ m² is 10⁻¹⁵ Ω m². Those sizes and methods are of the cell with 3.01 guests per nm². The clean boundary has the same cutoffs, in its own repeat.", "structure_found_by": "The clean boundary is flat, ordered and at 0 K. 854 trials on interatomic potentials, ranked by the learned potential PET-MAD, proposed its forms, at the crystal's own composition. r²SCAN relaxed the best in a periodic bicrystal, whose boundaries are about 14 Å apart, and this is the lowest that ended soundly, or the simplest that ties with it. It was then set between two perfect crystals at r²SCAN's lattice, which were held at the offset of that bicrystal's grains, and r²SCAN relaxed the 20 Å between them again, in a slab with about 7 Å or more of each. At 1.51 guests per nm², a learned potential proposed the guest's sites, r²SCAN relaxed 6 of them, and the lowest sound one was taken. Each denser cell starts from that site in a smaller repeat, with no new search, so it needn't be the lowest form at its coverage, and whether it would form wasn't calculated. Every cell was relaxed as a bicrystal with guests at one of its two boundaries, whose grains could part and slide, and then between perfect crystals as the clean one was. The guests are an ordered array, and not a random one. The dilute guest had no moment over 0.1 μB, so no cell has spin.", "tests": "On 15 ordered grain boundaries in 11 conductors, 25 Å of each crystal in the slab changed the resistance by at most 0.5%. Relaxing a region about 10 Å thicker around each of those boundaries changed its resistance by at most 2%. As a second code, SIESTA with TBtrans repeated 200 of our smaller ordered boundaries in PBEsol, on the same structures and by the same formula. Of those, 95 had a guest, and 183 were drawn at random. It gave no result on 2 more. Our DFT code's whole resistance differed from SIESTA's by a median 1.3%, and by at most 20%. In seven null tests, in which the guest was the host's own atom in a shaken supercell, the resistance came within 1.5% of the clean boundary's, and our margin for a real change is twice that. Without the refined run, what the guests add in the main method moved by a median 0.2% of the clean boundary's resistance, and by at most 3%, in 51 cells of 19 cases. A null test at copper's coherent twin was then 3.6% off, so without that run the margin is 7% at a boundary that reflects under a tenth.", "lab_check": "We found no usable measurement of what a known amount of an impurity adds to a boundary's resistance. On elemental metals' clean boundaries this method missed its lab check, as in earlier studies, since real polycrystals resisted up to several times as much.", "the_dilute_site": {"about": "In r²SCAN, PBEsol and RPBE, on r²SCAN's structures, scaled to each method's lattice, at a fixed length and at 0 K. A negative energy favours the boundary over the guest's lowest such site in the bulk. In 20 tests, twice the area moved such an energy by about 0.04 eV on average (3 to 6% of the mean size), and by 0.2 eV at most. The lab check above isn't of these energies.", "sort": "an added atom", "distance_from_the_boundary's_plane_A": 1.2, "segregation_energy_eV": {"r²SCAN": -0.66, "PBEsol": -0.66, "RPBE": -0.59}}, "by_coverage": [{"guests_per_nm2": 1.51, "guests'_spacing_along_their_rows_and_between_those_A": [8.3, 8.0], "doubts": ["Some of these results are doubtful; see the notes after them."], "results": {"r²SCAN": {"specific_resistance_fOhm_m2": 1.66, "conductance_per_fOhm_m2": 0.2907, "perfect_crystal's_ballistic_conductance_per_fOhm_m2": 0.563, "percent_of_channels_reflected": 48.4, "program's_estimate_of_the_k_sum's_error_in_the_conductance_percent": 0.7}, "PBEsol": {"specific_resistance_fOhm_m2": 1.61, "conductance_per_fOhm_m2": 0.2971, "perfect_crystal's_ballistic_conductance_per_fOhm_m2": 0.571, "percent_of_channels_reflected": 47.9, "program's_estimate_of_the_k_sum's_error_in_the_conductance_percent": 0.7}, "LAK": {"specific_resistance_fOhm_m2": 1.69, "conductance_per_fOhm_m2": 0.2876, "perfect_crystal's_ballistic_conductance_per_fOhm_m2": 0.559, "percent_of_channels_reflected": 48.6, "program's_estimate_of_the_k_sum's_error_in_the_conductance_percent": 0.7}}, "clean_boundary's_specific_resistance_fOhm_m2": {"r²SCAN": 1.84, "PBEsol": 1.78, "LAK": 1.89}, "added_resistance_fOhm_m2": {"r²SCAN": -0.17, "PBEsol": -0.17, "LAK": -0.2}, "added_as_percent_of_the_clean": {"r²SCAN": -9, "PBEsol": -9, "LAK": -10}, "agreement": "All 3 methods with a value have it lower the resistance, by 9% to 10%.", "in_r²SCAN": {"guest's_neighbours_within_1.25_times_its_shortest_bonds_A": {"Si": [1.83, 2.0, 2.05], "Ni": [1.93, 1.94, 1.99]}, "widening_over_the_clean_boundary_A": 0.16, "grains'_slide_from_the_start_A": 0.03, "largest_change_in_a_distance_under_3.5_A_from_the_start_A": 0.04, "guest's_Bader_charge_e": -2.14}, "notes_on_the_results": {"doubts": ["In r²SCAN and PBEsol and LAK this cell or the clean one lacks the second, refined self-consistent run, so their difference is less sure."]}}, {"guests_per_nm2": 3.01, "guests'_spacing_along_their_rows_and_between_those_A": [5.1, 6.5], "doubts": ["Some of these results are doubtful; see the notes after them."], "results": {"r²SCAN": {"specific_resistance_fOhm_m2": 1.86, "conductance_per_fOhm_m2": 0.2752, "perfect_crystal's_ballistic_conductance_per_fOhm_m2": 0.563, "percent_of_channels_reflected": 51.1, "program's_estimate_of_the_k_sum's_error_in_the_conductance_percent": 0.6}, "PBEsol": {"specific_resistance_fOhm_m2": 1.8, "conductance_per_fOhm_m2": 0.2812, "perfect_crystal's_ballistic_conductance_per_fOhm_m2": 0.57, "percent_of_channels_reflected": 50.7, "program's_estimate_of_the_k_sum's_error_in_the_conductance_percent": 0.6}, "LAK": {"specific_resistance_fOhm_m2": 1.89, "conductance_per_fOhm_m2": 0.2717, "perfect_crystal's_ballistic_conductance_per_fOhm_m2": 0.56, "percent_of_channels_reflected": 51.5, "program's_estimate_of_the_k_sum's_error_in_the_conductance_percent": 0.6}}, "clean_boundary's_specific_resistance_fOhm_m2": {"r²SCAN": 1.84, "PBEsol": 1.78, "LAK": 1.89}, "added_resistance_fOhm_m2": {"r²SCAN": 0.02, "PBEsol": 0.02, "LAK": 0.01}, "added_as_percent_of_the_clean": {"r²SCAN": 1, "PBEsol": 1, "LAK": 0}, "agreement": "The change is within our margin of 3% in every method.", "in_r²SCAN": {"guest's_neighbours_within_1.25_times_its_shortest_bonds_A": {"Si": [1.85, 2.0, 2.06], "Ni": [1.94, 1.96, 2.01]}, "widening_over_the_clean_boundary_A": 0.31, "grains'_slide_from_the_start_A": 0.13, "largest_change_in_a_distance_under_3.5_A_from_the_start_A": 0.27, "guest's_Bader_charge_e": -2.12}, "notes_on_the_results": {"doubts": ["In r²SCAN and PBEsol and LAK this cell or the clean one lacks the second, refined self-consistent run, so their difference is less sure."]}}], "the_boundary": {"about": "In r²SCAN, for the clean boundary in the periodic bicrystal. A bond joins unlike atoms within 2.94 Å. An atom is disturbed if its neighbours lie, as a root mean square, over a tenth of the shortest bond from their places in either grain.", "lattice_constants_A": [5.111, 3.345, 5.569], "energy_J_m2": 0.279, "excess_volume_A3_per_A2": 0.04, "repeat's_area_A2": 33.2, "the_boundary's_plane_is": "a glide plane", "disturbed_atoms_per_nm2": 12.0, "net_bonds_missing_per_nm2": 0.0, "shortest_distances_A": {"bicrystal": {"Ni–Ni": 2.6, "Ni–Si": 2.22, "Si–Si": 2.59}, "bulk": {"Ni–Ni": 2.64, "Ni–Si": 2.26, "Si–Si": 2.65}}}, "structure_at_3.01_guests_per_nm2": {"guest's_place_among_the_atoms_between_counted_from_0": 24, "repeat_in_the_plane_A": [[5.111, 0.0, 0.0], [0.0, 6.4961, 0.0]], "lower_crystal": {"fills_the_heights_below_A": 4.309, "vectors_A": [[5.111, 0.0, 0.0], [0.0, 6.4961, 0.0], [0.0, 1.7221, 2.8673]], "atoms_A": [["Ni", 3.872, 1.144, 8.435], ["Ni", 6.349, 4.392, 8.435], ["Ni", 8.905, 3.809, 8.785], ["Ni", 6.428, 0.561, 8.785], ["Si", 4.747, 4.035, 6.698], ["Si", 5.474, 2.509, 9.566], ["Si", 8.03, 0.918, 10.521], ["Si", 7.302, 2.444, 7.654]]}, "atoms_between_A": [["Si", 2.928, 3.948, 4.789], ["Si", 2.194, 0.703, 4.791], ["Ni", 3.872, 5.891, 5.58], ["Ni", 1.24, 2.656, 5.569], ["Ni", 3.797, 2.069, 5.913], ["Ni", 1.315, 5.301, 5.905], ["Si", 0.373, 0.768, 6.685], ["Si", 4.747, 4.004, 6.727], ["Si", 2.199, 2.413, 7.653], ["Si", 2.907, 5.655, 7.661], ["Ni", 3.882, 1.128, 8.409], ["Ni", 1.245, 4.323, 8.44], ["Ni", 1.335, 0.555, 8.769], ["Ni", 3.797, 3.755, 8.83], ["Si", 4.779, 5.743, 9.449], ["Si", 0.359, 2.44, 9.69], ["Si", 2.863, 0.885, 10.518], ["Si", 2.138, 4.013, 10.572], ["Ni", 1.216, 6.012, 11.297], ["Ni", 3.754, 5.413, 11.348], ["Ni", 3.875, 2.708, 11.454], ["Ni", 1.326, 2.245, 11.87], ["Si", 4.786, 0.77, 12.463], ["Si", 0.064, 4.222, 12.677], ["C", 3.878, 5.617, 13.293], ["Si", 2.042, 5.715, 13.453], ["Si", 3.044, 2.486, 13.622], ["Ni", 1.372, 3.762, 14.52], ["Ni", 1.422, 1.106, 14.611], ["Ni", 3.964, 0.537, 14.615], ["Ni", 3.935, 4.349, 14.854], ["Si", 4.878, 2.416, 15.599], ["Si", 0.56, 5.712, 15.637], ["Si", 2.341, 4.103, 16.58], ["Si", 2.965, 0.878, 16.58], ["Ni", 4.0, 5.437, 17.346], ["Ni", 1.34, 2.183, 17.38], ["Ni", 3.913, 2.751, 17.709], ["Ni", 1.44, 5.999, 17.733], ["Si", 4.864, 0.809, 18.484], ["Si", 0.478, 4.063, 18.492], ["Si", 3.042, 5.663, 19.441], ["Si", 2.311, 2.418, 19.457], ["Ni", 3.993, 3.716, 20.228], ["Ni", 1.359, 0.469, 20.233], ["Ni", 3.916, 1.051, 20.576], ["Ni", 1.438, 4.3, 20.584], ["Si", 4.867, 5.601, 21.358], ["Si", 0.484, 2.35, 21.364], ["Si", 2.313, 0.701, 22.317], ["Si", 3.04, 3.946, 22.316], ["Ni", 1.361, 5.25, 23.101], ["Ni", 3.993, 2.0, 23.102], ["Ni", 1.437, 2.585, 23.449], ["Ni", 3.916, 5.831, 23.444], ["Si", 4.868, 3.886, 24.228], ["Si", 0.485, 0.638, 24.228]], "upper_crystal": {"fills_the_heights_above_A": 24.707, "vectors_A": [[-5.111, 0.0, 0.0], [0.0, -6.4961, 0.0], [0.0, -1.7221, 2.8673]], "atoms_A": [["Ni", 1.36, 5.266, 23.099], ["Ni", -1.117, 2.018, 23.099], ["Ni", -3.673, 2.601, 23.449], ["Ni", -1.196, 5.849, 23.449], ["Si", 0.485, 2.375, 21.362], ["Si", -0.242, 3.901, 24.23], ["Si", -2.798, 5.492, 25.185], ["Si", -2.07, 3.966, 22.318]]}}, "run_times": ["r²SCAN relaxation between two leads, in our DFT code (96 atoms): 15 s on one H200.", "r²SCAN relaxation of a bicrystal and its third vector, in our DFT code, 4 runs (80 to 161 atoms): 22 to 129 s each on 32 vCPUs (AMD EPYC, AMD EPYC 9755).", "r²SCAN relaxation between two leads, in our DFT code, 2 runs (97 to 193 atoms): 80 to 378 s each on 32 vCPUs (AMD EPYC).", "r²SCAN transmission in our DFT code, 3 runs (140 to 281 atoms): 1,068 to 7,929 s each on 32 vCPUs (AMD EPYC, Intel Xeon).", "PBEsol transmission in our DFT code, 3 runs (140 to 281 atoms): 1,298 to 9,417 s each on 32 vCPUs (AMD EPYC 9755).", "LAK transmission in our DFT code, in which at least one calculation stopped for want of memory (281 atoms): 554 s on 32 vCPUs (AMD EPYC).", "LAK transmission in our DFT code, 2 runs (140 to 281 atoms): 76 to 319 s each on one H100.", "LAK transmission in our DFT code (141 atoms): 3,412 s on 32 vCPUs (AMD EPYC 9755)."]}